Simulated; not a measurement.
{"formula": "Hf3N4", "space_group": "I-43d", "property": "point defect", "of": {"defect": "Zr on Hf's site"}, "method": {"name": "HSE06 supercell at one k-point, with the atoms held where r²SCAN left them after a search in PBEsol, and corrected for its size", "program": "VASP 6.6.1, with our DFT code for the band gap and the permittivities, and pydefect 0.10.1 for the correction", "known_error": "This sort of defect wasn't checked systematically, but donors' levels deeper than 0.1 eV were 0.3 eV from measured ones on average, and anion vacancies' 0.5 eV."}, "notes": ["Where Zr has a partly filled d or f shell, its levels are less sure, since its structures and spins are r²SCAN's, and a hybrid too can misplace such a shell.", "An electron that might trap itself beside it wasn't sought. Only the nearest neighbours are listed, so longer bonds may be left out.", "The remaining notes are on the crystal's structure and ground state.", "The measured crystal that matches it was made under high pressure, and may be only metastable at normal pressure.", "A real form can lie above another if it is made at high pressure or temperature. DFT can also misrank two forms, as r²SCAN puts rutile above anatase, and hcp Co above bcc.", "The gap in r²SCAN is typically 20 to 30% too narrow, by our tests.", "With spin–orbit coupling a gap in r²SCAN is usually too narrow, so it needn't be nearer the real one than the gap without."], "caution": "The crystal's structure or ground state is in some doubt; see the notes after the results.", "structure": {"cell": {"a": 6.708}, "sites": [["Hf", "12a", 0.375, 0, 0.25], ["N", "16c", 0.0649, 0.0649, 0.0649]], "relaxed_in": "r²SCAN", "starting_structure": "a measured one from the Crystallography Open Database"}, "values": {"host_band_gap_eV": 1.95, "stable_charges": [0], "transition_levels": []}, "ground_state": {"method": "r²SCAN", "program": "our DFT code", "energy_above_hull_meV_per_atom": 87, "magnetic_order": "none"}, "notes_on_the_results": {"notes": ["Charges from +2 to −2 were calculated, in a supercell of 56 atoms whose images lie 9.5 Å apart. There, at one mean-value k-point, away from Γ, VASP relaxed 15 defect structures with PBEsol, and then, with r²SCAN, the best at each charge that the defect held. A relaxation stops, often at its first step in the second functional, once it is predicted to gain under 4 meV more in the first or 8 meV in the second, and that gain is counted. One that runs out of steps may have up to 50 meV left. The size correction (after Kumagai and Oba) uses a static permittivity of 41.", "VASP then ran HSE06 on one of the defect's structures and on the perfect cell, with the atoms held. Those are the states that were stable in r²SCAN or might become so, and the hybrid hasn't tested any other charge. The valence-band top is the perfect cell's highest level, moved by r²SCAN's step from its k-point to the true top, and the gap of 1.9 eV is HSE06's by our DFT code. These values leave out spin–orbit coupling, which narrows the ground state's gap by 0.11 eV.", "The defect is neutral at every Fermi level, with no level found in the gap. No positive state was found to be stable in the gap. No negative state was found to be stable in the gap.", "Counting from the valence-band top, the study from r²SCAN's energies, in the same gap, has no level in the gap.", "At a charge of 0, it has 8 N at 2.21 to 2.47 Å, where Hf had 8 N at 2.19 to 2.46 Å.", "The remaining notes are on the crystal's structure and ground state.", "The crystal lies 87 meV per atom above another structure of this formula, one from OQMD in space group C2/m."]}, "run_times": {"this_property": ["Our DFT code, HSE06 single point with band energies (14 atoms, 5×5×5 k-mesh, bands at 1 k-point): 54 s on 16 vCPUs (AMD EPYC).", "Our DFT code, r²SCAN single point with band energies (14 atoms, 5×5×5 k-mesh, bands at 4 k-points): 10 s on 4 vCPUs (AMD EPYC).", "Our DFT code, r²SCAN DFPT Γ-point phonons, permittivity and Born charges with their ground state (14 atoms, 6×6×6 k-mesh, further k-points of its own for the field's response): 65 s on 16 vCPUs (AMD EPYC).", "pydefect, finite-size charge corrections, 15 runs: 2 to 3 s each on 4 vCPUs, summing to 37 s.", "Its runs, timed or not, include those on the perfect crystal, and the semilocal search for the defect's structures."]}}